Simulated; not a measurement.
{"formula": "SnGe3", "space_group": "P-4m2", "property": "band gap", "method": {"name": "HSE06, without phonons or spin–orbit coupling, but for the values that name the coupling", "program": "dft", "known_error": "In our tests HSE06 closed several narrow gaps, of up to 0.3 eV, and an optical one of 0.75 eV. A zero can also be false where the real crystal has a lower symmetry."}, "notes": ["The remaining notes are on the crystal's structure and ground state.", "r²SCAN puts grey tin, the reference for Sn, about 0.1 eV per atom too far below white tin, the metal (against the real difference in Mehl et al., arXiv:2010.07168). So a metal's formation energy can be about 0.1 eV too high for each Sn atom, as our fit to measured intermetallics also finds, with a wide scatter. That changes its energy above the hull only where elemental Sn is a competing phase."], "caution": "The crystal's structure or ground state is in some doubt; see the notes after the results.", "values": {"band_gap_eV": 0.0, "band_gap_with_spin_orbit_eV": 0.0}, "structure": {"cell": {"a": 4.17, "c": 5.929}, "sites": [["Sn", "1a", 0, 0, 0], ["Ge", "1c", 0.5, 0.5, 0.5], ["Ge", "2g", 0, 0.5, 0.2675]], "relaxed_in": "r²SCAN", "starting_structure": "an ordered model of a disordered alloy, made by putting other elements into a structure from the Materials Project or the Crystallography Open Database and relaxing it with the learned potential PET-OMat"}, "ground_state": {"method": "r²SCAN", "program": "dft", "energy_above_hull_meV_per_atom": 48, "band_gap_eV": 0.0, "band_gap_with_spin_orbit_eV": 0.0, "magnetic_order": "none"}, "notes_on_the_results": {"notes": ["The bands touch, cross or nearly do, so any gap is under 0.05 eV.", "The band edges aren't followed once the gap has closed, so how far the bands overlap or have crossed is unknown.", "When HSE06 is made self-consistent with spin–orbit coupling, any gap is still under 0.05 eV.", "The remaining notes are on the crystal's structure and ground state.", "The ground state's bands, in r²SCAN, touch or overlap only slightly, and that functional can close a real gap."]}, "run_times": {"this_property": ["HSE06 single point with band energies (4 atoms, 245 k-points, bands at 2 k-points): 38 s on 16 vCPUs (AMD EPYC).", "HSE06+SOC single point with band energies (4 atoms, 245 k-points, bands at 1 k-point): 2.7 min on 16 vCPUs (AMD EPYC).", "Together these used 54 vCPU-minutes."]}}